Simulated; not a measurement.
{"formula": "C18H30O2", "space_group": "P-1", "property": "band gap", "method": {"name": "HSE06, without phonons or spin–orbit coupling, but for the values that name the coupling", "program": "dft", "known_error": "In our tests on crystals of molecules or rare-gas atoms, HSE06's gap was 2 to 4.6 eV narrower than our G₀W₀'s and 3.8 narrower than one measured band gap, though 0.3 above one edge of absorption."}, "notes": ["Coordinates of k are in the reciprocal axes of the conventional cell."], "structure": {"cell": {"a": 6.353, "b": 6.401, "c": 10.566, "alpha": 91.88, "beta": 105.73, "gamma": 108.59}, "sites": [["C", "2i", 0.0189, 0.2474, 0.3046], ["C", "2i", 0.1095, 0.3218, 0.9554], ["C", "2i", 0.2429, 0.8619, 0.7143], ["C", "2i", 0.2781, 0.0622, 0.6342], ["C", "2i", 0.3205, 0.6889, 0.6541], ["C", "2i", 0.3331, 0.0908, 0.9388], ["C", "2i", 0.375, 0.9346, 0.8616], ["C", "2i", 0.4549, 0.1515, 0.0733], ["C", "2i", 0.4732, 0.7785, 0.3333], ["H", "2i", -0.0337, 0.359, 0.8886], ["H", "2i", 0.053, 0.4005, 0.2589], ["H", "2i", 0.0507, 0.2387, 0.0346], ["H", "2i", 0.088, 0.1362, 0.262], ["H", "2i", 0.1126, 0.2909, 0.4105], ["H", "2i", 0.1669, 0.1545, 0.649], ["H", "2i", 0.2141, 0.9937, 0.5291], ["H", "2i", 0.2152, 0.637, 0.5506], ["H", "2i", 0.255, 0.4769, -0.0026], ["H", "2i", 0.2946, 0.541, 0.7051], ["H", "2i", 0.3514, 0.8636, 0.3404], ["H", "2i", 0.4147, 0.6914, 0.2326], ["H", "2i", 0.4173, 0.2719, 0.1293], ["H", "2i", 0.4601, 0.6531, 0.4011], ["H", "2i", 0.5028, 0.7536, 0.6562], ["O", "2i", 0.1699, 0.1804, 0.8762]], "relaxed_in": "r²SCAN+rVV10", "starting_structure": "a measured one from the Crystallography Open Database"}, "values": {"band_gap_eV": 4.4, "gap_type": "indirect", "valence_top_at": "zone-boundary point k = (−0.5, 0.5, 0.5)", "conduction_bottom_at": "zone-boundary point k = (0, 0.5, 0)", "least_direct_gap_eV": 4.52, "least_direct_gap_at": "zone-boundary point k = (−0.5, 0.5, 0.5)", "band_gap_with_spin_orbit_eV": 4.4}, "ground_state": {"method": "r²SCAN+rVV10", "program": "dft", "energy_above_hull_meV_per_atom": 109, "band_gap_eV": 3.57, "magnetic_order": "none"}, "notes_on_the_results": {"notes": ["Spin–orbit coupling doesn't change the gap in r²SCAN on this structure, and so is taken not to change HSE06's.", "The remaining notes are on the crystal's structure and ground state.", "Its volume ends 6% smaller than in the measured structure from which it began. The calculation leaves out thermal and zero-point expansion."]}, "run_times": {"this_property": ["HSE06 single point with band energies (50 atoms, 18 k-points, bands at 6 k-points): 14 s on 16 vCPUs (AMD EPYC).", "r²SCAN single point, 2 runs (50 atoms): 5 s (24 k-points) and 10 s (108 k-points) on 16 vCPUs (AMD EPYC).", "r²SCAN single point with band energies, 2 runs (50 atoms, 24 k-points): 5 s (bands at 30 k-points) and 22 s (bands at 108 k-points) on 16 vCPUs.", "r²SCAN+SOC single point with band energies (50 atoms, 24 k-points, with a search for the band edges over many further k-points): 47 s on 16 vCPUs (Intel Xeon).", "Together these used 27 vCPU-minutes.", "Of these, the runs added for a study of the band edges with spin–orbit coupling (methods run: r²SCAN, r²SCAN+SOC) used 24 vCPU-minutes.", "A calculation may also rest on runs that weren't added for it."]}}